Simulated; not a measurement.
{"formula": "Ag2GaAlTe4", "space_group": "I-4", "property": "infrared spectrum", "method": {"name": "r²SCAN+rVV10, from the harmonic vibrations at Γ and the Born charges, with the response to a field in r²SCAN", "program": "dft", "known_error": "In our tests of r²SCAN on 200 measured infrared and Raman lines of 41 crystals, half of the frequencies were within 1.6% and nine in ten within 7%, soft ones worst, but no intensity was compared with a measurement."}, "notes": ["By symmetry, the optical modes are 3A, seen in Raman spectra alone; and 6B + 6E, seen in both Raman and infrared spectra.", "The lines are at their harmonic, transverse frequencies. Stability away from Γ wasn't calculated. Only some are described one by one, mostly the strongest. Intensities are areas, averaged over directions and for a mole of the formula as it's written. A relative one has the largest as 100. Brackets give the direction of the field that is absorbed. Only the main shares of the kinetic energy are given. A line with no motion named may still stretch bonds.", "The values leave out spin–orbit coupling.", "The remaining notes are on the crystal's structure and ground state.", "r²SCAN+rVV10 puts Cu's and Ag's filled d levels too high, so such a compound's gap is typically 0.6 to 1.1 eV too narrow, and can close.", "With spin–orbit coupling a gap in r²SCAN+rVV10 is usually too narrow, so it needn't be nearer the real one than the gap without."], "structure": {"cell": {"a": 6.338, "c": 12.03}, "sites": [["Ag", "2a", 0, 0, 0], ["Ag", "2c", 0, 0.5, 0.25], ["Ga", "2b", 0, 0, 0.5], ["Al", "2d", 0, 0.5, 0.75], ["Te", "8g", 0.2304, 0.25, 0.6254]], "relaxed_in": "r²SCAN+rVV10", "starting_structure": "a calculated one from the Open Quantum Materials Database"}, "values": {"infrared_active_lines": 12, "strongest_line_cm-1": 305, "its_intensity_km_per_mol": 522, "total_intensity_km_per_mol": 1331, "highest_polar_longitudinal_frequency_cm-1": 316, "lines": [{"frequency_cm-1": 29, "symmetry": "E (⊥ c)", "relative_intensity": 0, "raman_active": true, "kinetic_energy": "Ag 54%, Te 43%"}, {"frequency_cm-1": 118, "symmetry": "E (⊥ c)", "relative_intensity": 8, "raman_active": true, "kinetic_energy": "Ag 56%, Te 36%"}, {"frequency_cm-1": 130, "symmetry": "B (∥ c)", "relative_intensity": 7, "raman_active": true, "kinetic_energy": "Te 58%, Ag 34%"}, {"frequency_cm-1": 136, "symmetry": "B (∥ c)", "relative_intensity": 4, "raman_active": true, "kinetic_energy": "Te 67%, Ag 31%"}, {"frequency_cm-1": 138, "symmetry": "E (⊥ c)", "relative_intensity": 7, "raman_active": true, "kinetic_energy": "Te 58%, Ag 41%"}, {"frequency_cm-1": 201, "symmetry": "E (⊥ c)", "relative_intensity": 48, "raman_active": true, "kinetic_energy": "Ga 67%, Te 33%", "motion": "stretches Ga–Te"}, {"frequency_cm-1": 201, "symmetry": "B (∥ c)", "relative_intensity": 30, "raman_active": true, "kinetic_energy": "Ga 65%, Te 35%", "motion": "stretches Ga–Te"}, {"frequency_cm-1": 302, "symmetry": "B (∥ c)", "relative_intensity": 50, "raman_active": true, "kinetic_energy": "Al 87%", "motion": "stretches Al–Te"}, {"frequency_cm-1": 305, "symmetry": "E (⊥ c)", "relative_intensity": 100, "raman_active": true, "kinetic_energy": "Al 88%", "motion": "stretches Al–Te"}], "all_absorbing_lines_cm-1": [29, 53, 58, 70, 118, 130, 136, 138, 201, 201, 302, 305], "their_relative_intensities": [0, 0, 0, 1, 8, 7, 4, 7, 48, 30, 50, 100]}, "ground_state": {"method": "r²SCAN+rVV10", "program": "dft", "energy_above_hull_meV_per_atom": 1, "magnetic_order": "none"}, "notes_on_the_results": {"notes": ["The Born charges, as means over directions and each element's atoms, are 1.07 for Ag, 2.61 for Ga, 2.44 for Al and −1.80 for Te."]}, "run_times": {"this_property": ["r²SCAN+rVV10 finite-difference Γ-point phonons with their ground state (8 atoms, 5×5×5 k-mesh): 7.6 min on 16 vCPUs (Intel Xeon).", "r²SCAN DFPT permittivity and Born charges with their ground state (8 atoms, 5×5×5 k-mesh, 6×6×6 k-mesh for the field's response in a reduced basis): 1.9 min on 16 vCPUs (AMD EPYC).", "Together these used 2.5 vCPU-hours."]}}